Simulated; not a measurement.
{"formula": "BaAu2SiSe4", "space_group": "I222", "property": "relaxed structure and formation energy", "method": {"name": "r²SCAN+rVV10", "program": "our DFT code", "known_error": "On compounds with a large volume per atom in our tests, it missed measured formation enthalpies by 0.06 eV per atom and volumes by 1.7% on average. Its competing phases and elements may have used one too. Put on one zero, their energies agreed within 0.13 meV per atom in nine of ten, but about one magnetic run in fifty ended in another state."}, "notes": ["A learned potential took the relaxation's first steps, and DFT finished it. No distortion of lower symmetry was looked for, except any that an order of spins or orbitals brings, so the crystal may be unstable against one.", "The values with spin–orbit coupling rest on a further run, with no atom moved. All the others leave it out. In our tests on six compounds, our DFT code and VASP differed by 0.01 eV per atom on average in the coupling's effect on the formation energy.", "The hull is built from a list of measured and predicted phases of these elements, in the same method. Most of those were relaxed by a learned potential and then loosely by DFT, which in a few left the potential's cell as it was.", "In our tests the cohesive energies of 22 transition metals missed by 0.4 eV per atom on average, and a compound carries its elements' errors in proportion.", "The formation energy is relative to bcc Ba, fcc Au, diamond Si and trigonal Se.", "Our list of phases has no other structure of this formula, so none was compared."], "caution": "Some of these results are doubtful; see the notes after them.", "values": {"formation_energy_eV_per_atom": -0.842, "energy_above_hull_meV_per_atom": 26, "cohesive_energy_eV_per_atom": 4.03, "band_gap_eV": 0.9, "gap_is_direct": false, "least_direct_gap_eV": 1.14, "density_g_per_cm3": 6.74, "volume_Å3_per_atom": 26.96, "magnetic_order": "none", "formation_energy_with_spin_orbit_eV_per_atom": -0.828, "band_gap_with_spin_orbit_eV": 0.86, "least_direct_gap_with_spin_orbit_eV": 1.1, "dimensions_of_bonding": 3, "is_polar": false, "nearest_neighbours_Å": {"Si–Se": 2.3, "Au–Se": 2.45, "Ba–Se": 3.37}, "neighbours": {"Ba": "8 Se (4 at 3.37 and 4 at 3.54 Å)", "Au": "4 Se (2 at 2.45 and 2 at 3.18 Å, the nearest two 174° apart) and 1 Au at 2.91 Å [AuSe₄, with angles of 84, 98, 130 and 174°; 2 more Se at 3.70 Å]", "Si": "4 Se at 2.30 Å [SiSe₄ tetrahedron, angles 106 to 113°]", "Se": "1 Si at 2.30 Å, 2 Au at 2.45 and 3.18 Å and 2 Ba at 3.37 and 3.54 Å"}, "shortest_distances_of_other_pairs_Å": {"Au–Si": 3.61}, "lowest_mixture_of_other_formulas": [{"formula": "Ba2SiSe4", "space_group": "P2_1/m", "share_of_atoms": 0.438, "formation_energy_eV_per_atom": -1.718, "structure_is_from": "the Materials Project"}, {"formula": "AuSe", "space_group": "C2/m", "share_of_atoms": 0.25, "formation_energy_eV_per_atom": -0.088, "structure_is_from": "the Materials Project"}, {"formula": "SiSe2", "space_group": "P2_1/c", "share_of_atoms": 0.188, "formation_energy_eV_per_atom": -0.504, "structure_is_by_analogy": true}, {"formula": "Au", "share_of_atoms": 0.125}], "energy_above_that_mixture_meV_per_atom": 26}, "structure": {"cell": {"a": 6.599, "b": 7.921, "c": 8.252}, "sites": [["Ba", "2a", 0, 0, 0], ["Au", "4j", 0, 0.5, 0.1762], ["Si", "2c", 0, 0, 0.5], ["Se", "8k", 0.1929, 0.1739, 0.6605]], "relaxed_in": "r²SCAN+rVV10", "before_relaxation": {"source": "a calculated one, made by putting other elements into a structure from the Materials Project or the Crystallography Open Database and relaxing it with the learned potential PET-OMat", "space_group": "I222", "cell": {"a": 6.682, "b": 8.072, "c": 8.473}, "sites": [["Ba", "2a", 0, 0, 0], ["Au", "4j", 0, 0.5, 0.1744], ["Si", "2c", 0, 0, 0.5], ["Se", "8k", 0.1927, 0.17, 0.6612]]}}, "notes_on_the_results": {"notes": ["Through its 8 Se, Ba shares edges with 8 Au and 2 Si, and corners with 8 Ba and 4 Si. Through its 4 Se, Au shares edges with 4 Ba, and corners with 4 Au (Au–Se–Au 140°) and 4 Si. Through its 4 Se, Si shares edges with 2 Ba, and corners with 4 Ba and 8 Au.", "The SiSe₂ in the mixture lies 15 meV per atom below a measured form, which is in space group Ibam (COD 2107125).", "No moments survive from a start with parallel spins.", "The band gap is indirect, from the zone-boundary point k = (0, 0, 1) to Γ. The least direct gap lies at the zone-boundary point k = (0, 0, 1). Here k is in the reciprocal axes of the conventional cell.", "At its size, the gap in r²SCAN+rVV10 is typically 20 to 40% too narrow, by our tests, and can be under half the real one."]}, "run_times": {"relaxation_and_ground_state": ["Our DFT code, r²SCAN+rVV10 single point, 4 runs (8 atoms): from 11 s (192 k-points) to 21 s (6×6×6 k-mesh) on 4 vCPUs, summing to 62 s.", "Our DFT code, r²SCAN+rVV10 relaxation, 2 runs (8 atoms): 8 s (96 k-points, 2 steps) and 15 s (45 k-points, 6 steps) on 4 vCPUs.", "Our DFT code, r²SCAN+rVV10 single point with band energies, 2 runs (8 atoms, 96 k-points): 12 s (bands at 8 k-points) and 19 s (bands at 95 k-points) on 4 vCPUs.", "Our DFT code, r²SCAN+rVV10+SOC single point with band energies (8 atoms, 72 k-points, bands at 8 k-points): 23 s on 4 vCPUs (Intel Xeon 6975P-C).", "Together these used 9.3 vCPU-minutes."]}}